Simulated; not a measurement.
{"material": "amorphous SiO₂/largely crystalline HfO₂ with an oxide layer of 50% Be and 50% Nb, at 10.9×10¹⁴ cations/cm²", "family": "thinner and thicker dipole layers between amorphous silica and largely crystalline hafnia", "design": {"dopant": "Nb", "codopant": "Be", "share": 50, "cations": 12}, "added_cations_1e14_per_cm2": {"Be": 5.44, "Nb": 5.44}, "method": "Learned potentials made this structure. NEP89 quenched the two films, and PET-MAD relaxed them, and then, with every mass set to 25 u, melted the middle of the stack at 5000 K, held it at 3200 K for 4.5 ps, cooled it to 1400 K in 9 ps and then to 100 K, and relaxed it. r²SCAN at 500 eV (PAW, Γ point, dipole correction) then relaxed it for up to 12 steps, towards 0.12 eV/Å. Atoms tagged 0 stayed where the potentials put them, and those tagged 2 moved as one body. The undoped stacks' and crystalline oxides' values were calculated beforehand in the DFT code, with the same PAW files. A threshold shift is the vacuum step of a blank, which is the same stack with a layer of HfO₂, less this stack's. The blank's layer has as many cations as this one. What HSE06 adds to the blank is taken from a blank with eight. No cell was tested for whether bonds still join the silica to the hafnia.", "check_against_measurements": "At this dose the method failed its check. With La, Al and Y, mean shifts from the blank were 0.37 V off, where predicting no shift gives 0.29, though the three came out in the measured order. From the stack with no layer, which wasn't the check's zero, they were 0.20 V off. The measured values were interpolated or scaled from other doses, and the other elements and quantities are unchecked at this one. No measured shift was compared for Be. No measured shift was compared for Nb.", "limits": "There is no silicon channel, gate metal or fixed charge, and the layer was put at the interface by hand. The potentials have no explicit long-range electrostatics. PET-MAD's energies favour large dipoles more than r²SCAN's do, so it probably exaggerates differences between layers. The slab's free faces can set its gap. The melt's height is fixed by an assumed volume for each oxide, which the added thickness mostly repeats.", "note": "This is one small glass. Its step scatters from glass to glass by 0.6 to 1.2 V, depending on the layer, so only the mean of many is a prediction. A state's shares are as the DFT code divides it among the atoms, and another division would give other shares.", "zero_of_the_shifts": "The blank only adds HfO₂ to HfO₂, which should shift nothing, yet its vacuum step lies 0.41 ± 0.05 V from that of the stack with no layer, for an unknown cause. So the zero of these shifts is unsure by about that much, and those from the blank were mostly more negative than the measured ones. This layer's mean shift is negative from the blank and positive from the stack with no layer, so the calculation doesn't show which way it moves a threshold.", "threshold_shift_of_all_cells_V": {"mean": -0.128, "standard_error": 0.07, "cells": 126, "mean_from_the_stack_with_no_layer": 0.292}, "r2SCAN": {"vacuum_step_hafnia_less_silica_eV": -1.55, "slab_gap_eV": 3.477, "highest_filled_state_shares": {"Si": 0.04, "O": 0.94, "Hf": 0.0, "Be": 0.02, "Nb": 0.0}, "lowest_empty_state_shares": {"Si": 0.01, "O": 0.32, "Hf": 0.01, "Be": 0.01, "Nb": 0.65}, "threshold_shift_V": 0.504, "largest_force_left_eV_per_angstrom": 0.086, "dopants": {"Be": {"effective_coordination_number": 3.27, "oxygen_bond_angstrom": 1.575, "share_of_its_oxygens_on_Si": 0.35, "share_of_its_oxygens_on_Hf": 0.47}, "Nb": {"effective_coordination_number": 4.53, "oxygen_bond_angstrom": 1.899, "share_of_its_oxygens_on_Si": 0.35, "share_of_its_oxygens_on_Hf": 0.42}}, "Si_O_Si_bridges": 40, "oxygens_on_one_Si": 16, "O_O_bonds": 0}, "structure_from_the_learned_potentials": {"cell_angstrom": [10.5, 10.5, 30.0], "elements": "Si O O Si Si Si Si O O Si Si O Si O O O O O O Si O O Si O O O O Si O Si O Si O O O O O O Si O O O Si O Si O Si Si O Si O Si Si O O Si O O O O O O O Si O Si O O O O O O O O O Hf Hf Hf O O O Hf O Hf O Hf O Hf Hf Hf O O O Hf O O Hf Hf O O Hf Hf O O O Hf O O Hf O O Hf O O O O O Hf Hf O O Hf O O Hf O O Hf Hf O O O O O O O O O O O Hf O O O O O Be O O O O O Be O O Be O O O O O O O O Nb Nb O O Nb Nb O Be Be O Nb Be Nb", "tags": "000110000011010101110110011001011111011101001111100011011110010010101010121212222212222122112112112121211122111211212122112212222111211211211122111111111111111111111111111111111", "positions_angstrom": [[0.76, 0.581, 6.043], [4.452, 4.374, 8.209], [8.65, 3.185, 6.932], [2.744, 4.767, 12.28], [9.382, 3.988, 10.678], [4.683, 7.5, 6.742], [5.706, 1.906, 6.136], [0.191, 9.733, 6.75], [2.17, 0.05, 5.391], [8.631, 1.666, 6.343], [6.132, 7.121, 10.678], [4.514, 7.159, 10.473], [9.533, 9.768, 7.892], [10.435, 9.556, 14.402], [4.379, 6.017, 6.13], [10.474, 3.008, 11.456], [1.183, 1.844, 6.968], [0.607, 1.682, 13.971], [9.423, 5.398, 11.538], [7.463, 2.179, 12.01], [5.341, 3.475, 5.871], [5.825, 10.146, 9.341], [10.455, 5.588, 12.805], [3.704, 10.429, 7.646], [3.813, 7.754, 8.098], [4.48, 9.938, 11.513], [2.039, 8.327, 9.926], [9.352, 4.511, 7.536], [2.787, 3.875, 6.232], [3.27, 9.102, 14.7], [4.206, 8.718, 5.752], [9.2, 1.089, 17.715], [10.342, 9.812, 9.307], [10.283, 6.842, 13.827], [9.168, 3.65, 16.177], [6.879, 0.734, 11.564], [7.197, 1.58, 5.593], [6.648, 8.546, 11.282], [3.172, 4.405, 9.293], [6.376, 5.912, 11.765], [8.646, 0.603, 7.586], [3.406, 4.164, 10.9], [1.56, 3.396, 7.18], [2.054, 3.38, 8.725], [3.201, 7.327, 9.5], [3.998, 5.442, 13.092], [0.946, 9.428, 10.453], [3.376, 0.606, 11.238], [1.89, 0.227, 10.785], [7.62, 7.162, 7.891], [9.89, 1.242, 5.35], [4.726, 0.668, 8.676], [6.001, 9.995, 10.957], [3.38, 1.355, 12.664], [8.622, 8.436, 7.888], [10.198, 2.72, 13.076], [7.031, 6.797, 9.371], [4.004, 1.411, 9.931], [1.458, 5.733, 12.146], [9.582, 4.357, 9.132], [0.354, 4.46, 6.901], [0.221, 8.983, 11.784], [4.675, 0.869, 5.416], [4.265, 4.461, 6.585], [7.989, 3.134, 10.796], [3.661, 10.243, 6.02], [2.518, 5.882, 9.27], [8.454, 5.859, 7.307], [4.897, 8.872, 14.419], [5.608, 1.663, 7.753], [2.177, 3.605, 13.246], [6.298, 7.531, 7.004], [5.145, 3.664, 18.76], [6.514, 1.592, 24.648], [6.056, 8.907, 17.287], [5.076, 1.591, 23.122], [4.261, 3.599, 16.826], [10.331, 5.086, 23.118], [6.188, 10.34, 22.835], [8.958, 5.085, 24.586], [3.662, 6.846, 22.643], [10.326, 1.591, 23.119], [7.661, 4.797, 18.102], [5.073, 8.592, 23.128], [3.66, 10.344, 22.64], [7.661, 10.34, 24.22], [8.92, 3.331, 22.635], [3.228, 6.778, 20.475], [7.664, 6.839, 24.22], [7.664, 3.336, 24.218], [4.444, 10.358, 18.969], [9.934, 0.855, 16.325], [3.702, 8.596, 24.6], [3.611, 6.68, 17.18], [10.092, 5.098, 20.984], [8.914, 6.841, 22.635], [3.139, 10.288, 20.564], [8.728, 10.227, 20.593], [1.262, 8.591, 24.647], [9.617, 7.132, 18.854], [2.411, 6.841, 24.224], [9.108, 3.375, 20.482], [6.197, 3.339, 22.827], [2.164, 1.503, 20.931], [10.08, 8.646, 20.859], [3.229, 3.068, 20.482], [0.947, 3.339, 22.827], [6.519, 5.087, 24.648], [3.108, 0.727, 17.411], [5.044, 1.531, 17.114], [9.708, 1.541, 21.027], [2.413, 3.339, 24.221], [4.864, 5.221, 20.922], [2.132, 8.518, 20.601], [0.94, 6.841, 22.834], [4.711, 8.64, 21.014], [0.938, 10.342, 22.834], [8.656, 6.82, 20.57], [2.409, 10.342, 24.224], [8.954, 8.591, 24.59], [6.924, 5.384, 14.469], [5.977, 8.674, 19.448], [3.704, 1.591, 24.596], [3.669, 3.337, 22.639], [5.869, 1.599, 19.069], [6.189, 6.842, 22.836], [1.267, 5.088, 24.647], [10.325, 8.592, 23.12], [5.08, 5.088, 23.123], [6.835, 6.746, 19.393], [7.221, 2.921, 19.922], [7.554, 8.522, 20.83], [8.91, 10.342, 22.633], [2.372, 4.912, 20.053], [4.817, 1.707, 20.882], [6.514, 8.59, 24.65], [3.113, 2.34, 18.594], [7.965, 8.478, 15.054], [1.261, 1.594, 24.649], [6.913, 0.059, 19.788], [0.658, 8.555, 18.959], [0.172, 4.893, 18.027], [3.708, 5.09, 24.592], [8.954, 1.586, 24.593], [9.007, 6.349, 16.334], [1.897, 10.165, 18.607], [9.764, 6.111, 17.712], [2.329, 8.928, 13.451], [6.437, 3.246, 16.125], [1.908, 6.922, 18.64], [4.311, 3.248, 14.682], [2.494, 2.356, 16.197], [1.635, 5.245, 18.551], [7.673, 5.013, 21.004], [6.644, 0.571, 15.229], [0.841, 9.113, 13.147], [3.012, 8.078, 15.941], [9.544, 10.287, 18.713], [3.127, 0.142, 15.334], [5.084, 5.503, 16.576], [7.566, 1.305, 17.582], [8.68, 2.056, 13.088], [6.248, 3.081, 12.659], [4.418, 7.244, 18.916], [2.844, 2.18, 14.296], [6.357, 4.898, 19.673], [0.234, 8.316, 16.839], [2.733, 4.896, 17.354], [6.368, 9.32, 15.519], [7.677, 4.656, 16.248], [10.193, 4.239, 13.695], [10.049, 3.627, 17.478], [10.413, 0.539, 14.929], [9.74, 2.482, 18.491], [5.79, 4.82, 13.168], [6.549, 1.666, 16.359], [9.769, 7.921, 15.344]]}, "structure_after_r2SCAN": {"cell_angstrom": [10.5, 10.5, 30.0], "elements": "Si O O Si Si Si Si O O Si Si O Si O O O O O O Si O O Si O O O O Si O Si O Si O O O O O O Si O O O Si O Si O Si Si O Si O Si Si O O Si O O O O O O O Si O Si O O O O O O O O O Hf Hf Hf O O O Hf O Hf O Hf O Hf Hf Hf O O O Hf O O Hf Hf O O Hf Hf O O O Hf O O Hf O O Hf O O O O O Hf Hf O O Hf O O Hf O O Hf Hf O O O O O O O O O O O Hf O O O O O Be O O O O O Be O O Be O O O O O O O O Nb Nb O O Nb Nb O Be Be O Nb Be Nb", "tags": "000110000011010101110110011001011111011101001111100011011110010010101010121212222212222122112112112121211122111211212122112212222111211211211122111111111111111111111111111111111", "positions_angstrom": [[0.76, 0.581, 6.043], [4.452, 4.374, 8.209], [8.65, 3.185, 6.932], [2.629, 4.791, 12.199], [9.266, 3.952, 10.642], [4.683, 7.5, 6.742], [5.706, 1.906, 6.136], [0.191, 9.733, 6.75], [2.17, 0.05, 5.391], [8.631, 1.666, 6.343], [6.083, 7.07, 10.656], [4.469, 7.136, 10.451], [9.533, 9.768, 7.892], [10.328, 9.559, 14.303], [4.379, 6.017, 6.13], [10.364, 2.98, 11.404], [1.183, 1.844, 6.968], [0.504, 1.658, 13.876], [9.264, 5.353, 11.515], [7.355, 2.157, 11.967], [5.341, 3.475, 5.871], [5.81, 10.125, 9.327], [10.337, 5.57, 12.734], [3.704, 10.429, 7.646], [3.813, 7.754, 8.098], [4.428, 9.889, 11.464], [2.006, 8.325, 9.896], [9.352, 4.511, 7.536], [2.787, 3.875, 6.232], [3.126, 9.131, 14.572], [4.206, 8.718, 5.752], [8.958, 1.129, 17.56], [10.332, 9.853, 9.288], [10.159, 6.83, 13.742], [8.949, 3.676, 16.043], [6.822, 0.681, 11.566], [7.197, 1.58, 5.593], [6.597, 8.49, 11.281], [3.163, 4.42, 9.266], [6.265, 5.824, 11.71], [8.646, 0.603, 7.586], [3.392, 4.198, 10.87], [1.56, 3.396, 7.18], [2.054, 3.38, 8.725], [3.167, 7.324, 9.478], [3.838, 5.492, 13.045], [0.907, 9.414, 10.425], [3.342, 0.57, 11.198], [1.843, 0.208, 10.785], [7.62, 7.162, 7.891], [9.89, 1.242, 5.35], [4.726, 0.668, 8.676], [5.961, 9.941, 10.94], [3.36, 1.342, 12.605], [8.622, 8.436, 7.888], [10.091, 2.714, 13.017], [7.01, 6.775, 9.359], [3.978, 1.399, 9.916], [1.323, 5.724, 12.04], [9.582, 4.357, 9.132], [0.354, 4.46, 6.901], [0.114, 8.931, 11.702], [4.675, 0.869, 5.416], [4.265, 4.461, 6.585], [7.884, 3.078, 10.724], [3.661, 10.243, 6.02], [2.481, 5.884, 9.223], [8.454, 5.859, 7.307], [4.746, 8.884, 14.318], [5.608, 1.663, 7.753], [2.053, 3.571, 13.08], [6.298, 7.531, 7.004], [4.844, 3.7, 18.644], [6.164, 1.64, 24.484], [5.895, 8.975, 17.156], [4.726, 1.639, 22.958], [4.016, 3.649, 16.698], [9.981, 5.134, 22.954], [5.838, 10.388, 22.671], [8.609, 5.133, 24.422], [3.312, 6.894, 22.479], [9.976, 1.638, 22.955], [7.453, 4.817, 18.018], [4.723, 8.64, 22.964], [3.31, 10.392, 22.476], [7.311, 10.387, 24.056], [8.57, 3.379, 22.471], [2.932, 6.843, 20.315], [7.314, 6.887, 24.056], [7.314, 3.384, 24.054], [4.171, 10.379, 18.788], [9.703, 0.884, 16.175], [3.352, 8.644, 24.436], [3.344, 6.71, 17.041], [9.77, 5.14, 20.812], [8.564, 6.889, 22.472], [2.848, 10.351, 20.392], [8.438, 10.27, 20.432], [0.912, 8.639, 24.483], [9.35, 7.179, 18.714], [2.061, 6.889, 24.061], [8.789, 3.424, 20.312], [5.847, 3.387, 22.663], [1.836, 1.55, 20.746], [9.771, 8.691, 20.715], [2.913, 3.101, 20.305], [0.597, 3.386, 22.663], [6.17, 5.135, 24.484], [2.863, 0.747, 17.263], [4.801, 1.585, 16.978], [9.376, 1.594, 20.868], [2.063, 3.387, 24.057], [4.565, 5.294, 20.767], [1.831, 8.575, 20.451], [0.59, 6.889, 22.67], [4.399, 8.686, 20.852], [0.588, 10.39, 22.67], [8.349, 6.863, 20.402], [2.059, 10.39, 24.06], [8.604, 8.639, 24.426], [6.72, 5.405, 14.39], [5.694, 8.719, 19.294], [3.354, 1.639, 24.432], [3.319, 3.385, 22.475], [5.596, 1.633, 18.93], [5.839, 6.89, 22.673], [0.917, 5.136, 24.483], [9.975, 8.64, 22.956], [4.73, 5.136, 22.959], [6.552, 6.789, 19.215], [6.903, 2.965, 19.799], [7.254, 8.562, 20.662], [8.56, 10.39, 22.469], [2.085, 4.958, 19.897], [4.48, 1.709, 20.717], [6.164, 8.638, 24.486], [2.831, 2.365, 18.43], [7.821, 8.585, 14.898], [0.912, 1.642, 24.485], [6.624, 0.107, 19.659], [0.386, 8.609, 18.827], [-0.074, 4.947, 17.871], [3.358, 5.138, 24.428], [8.604, 1.634, 24.429], [8.762, 6.392, 16.203], [1.627, 10.213, 18.456], [9.524, 6.168, 17.573], [2.217, 8.934, 13.307], [6.215, 3.297, 16.038], [1.641, 6.965, 18.493], [4.163, 3.304, 14.55], [2.298, 2.393, 16.034], [1.377, 5.298, 18.397], [7.352, 5.063, 20.87], [6.405, 0.647, 15.094], [0.721, 9.09, 13.061], [2.803, 8.13, 15.809], [9.28, 10.328, 18.563], [2.964, 0.167, 15.2], [4.838, 5.556, 16.479], [7.328, 1.347, 17.453], [8.571, 2.071, 13.054], [6.128, 3.042, 12.599], [4.145, 7.291, 18.763], [2.714, 2.185, 14.168], [6.059, 4.951, 19.529], [0.009, 8.324, 16.72], [2.465, 4.929, 17.2], [6.209, 9.388, 15.393], [7.469, 4.684, 16.151], [10.123, 4.226, 13.645], [9.829, 3.665, 17.34], [10.27, 0.535, 14.816], [9.498, 2.517, 18.339], [5.606, 4.772, 13.114], [6.307, 1.72, 16.244], [9.58, 7.937, 15.206]]}, "run_times": ["melt and quench of 2 cells with the learned potential PET-MAD, 64 runs (177 atoms): 2,100 to 5,420 s each on 4 vCPUs (AMD EPYC, Intel Xeon).", "r²SCAN relaxation, 127 runs (177 atoms): 115 to 738 s each on 16 vCPUs (AMD EPYC, Intel Xeon).", "HSE06 single point, 4 runs (177 atoms): 435 to 541 s each on 16 vCPUs (AMD EPYC)."]}